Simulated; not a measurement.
{"reaction": "TaF4(NH2) → TaF3(NH2) + F", "what": "Loss of F from amidotetrafluorotantalum as a radical, in the gas", "ligands": {"NH2": "amido"}, "about": "Each species is calculated as one uncharged molecule in vacuum, in its lowest form found, whatever its form in a real solid, liquid or vapour. Molecules are chosen to fill series, and some have never been made.", "series": ["Loss of F from TaF4Z as a radical, in the gas"], "method": {"program": "Our DFT code, in Gaussian basis sets, with all electrons and scalar relativity (X2C).", "structures": "Shapes, conformers and spins were searched with the learned potential OrbMol-v2. The lowest few of each spin were then relaxed in PBE0-D3(BJ), which also gave the harmonic vibrations. That used x2c-TZVPPall on C and H, and the energies' basis on other atoms.", "energies": "Single points on those structures, each with a search for lower electronic states, in x2c-TZVPPall (quadruple zeta from K on) with added diffuse functions, and with no counterpoise correction. Open shells are unrestricted, and so is a singlet where that lowers it. Each species has the spin that is lowest in ωB97M-V, which is the main method. ωB97M(2) is a double hybrid. Its second-order term can fail badly for a partly filled d shell, above all in the first row.", "CCSD(T)": "On restricted Hartree–Fock orbitals, in x2c-TZVPPall, plus MP2's change on going to x2c-QZVPPall with added diffuse functions. Hf to Hg instead have cc-pwCVTZ-PP and cc-pwCVQZ-PP, with core potentials. The valence is correlated, with any shells just under it, and the rest is frozen. It isn't extrapolated to a complete basis.", "ωB97M-V in PySCF": "A repeat in a second code, PySCF, on the same structures, in def2-TZVPPD, which has core potentials beyond Kr and otherwise no relativity.", "thermal_terms": "An ideal gas at 1 bar, of rigid rotors with PBE0-D3(BJ)'s unscaled harmonic vibrations. The entropy of modes under about 100 cm⁻¹ is damped by Grimme's formula. Only one conformer counts, so entropies and free energies of floppy molecules are rough. All the methods share these terms, and the spin–orbit shift.", "charges_and_bond_orders": "Intrinsic charges and spin populations come from our DFT code's own form of intrinsic atomic orbitals, and bond orders are Wiberg–Mayer indices in similar orbitals.", "spin_orbit_coupling": "Its shift is that of self-consistent two-component PBE0, in a triple-zeta basis with spin–orbit core potentials on heavy atoms. A light degenerate radical has its first-order lowering instead, and a free F, Cl or Br atom has its hydride's shift plus that lowering (an atom's from our DFT code's built-in PBE atom)."}, "check_against_measurements": "On 30 measured transition metals' bond enthalpies (nearly all to F, Cl or methyl, and none of them to Zr or Hf), ωB97M-V is off by a mean of 18 kJ/mol (4.8%), and passes the marks that were set beforehand. Its changes between like molecules are 23% off, and 47 of the 49 clear ones have the right sign. The other methods' mean errors are PBE0-D3(BJ) 3.7%, r²SCAN-D4 6.2%, ωB97M(2) 5.3%, CCSD(T) 3.8% on 25. CCSD(T)'s leaves out 1 case with a free Cu atom or opposed spins, withheld by a rule made after this check showed that such values can be far off.", "check_of_the_search": "Of 139 random reactions that were searched again, with 2.5 times the effort and other random starts, 0 of 263 species and 2 of 32 saddles came out over 4 kJ/mol lower. The largest fall in a barrier was 41 kJ/mol (13%). The reaction enthalpies moved by a mean of 0.1 kJ/mol (0.04%). That leaves out 1 whose repeat hadn't ended.", "products_less_reactants": {"enthalpy_at_298_K_kJ_per_mol": {"ωB97M-V": 599.9, "PBE0-D3(BJ)": 587.6, "r²SCAN-D4": 609.3, "ωB97M(2)": 605.2, "CCSD(T)": 612.2, "ωB97M-V in PySCF": 601.5}, "agreement": "The 6 values agree on its sign. They span 25 kJ/mol, or 4% of ωB97M-V's.", "its_parts_kJ_per_mol": {"ωB97M-V electronic energy": 608.6, "spin–orbit shift": -3.2, "PBE0-D3(BJ) zero-point energy": -10.2, "heating to 298 K": 4.7}, "PBE0-D3(BJ)_entropy_at_298_K_J_per_mol_K": 158, "ωB97M-V_Gibbs_energy_at_1_bar_kJ_per_mol": {"298 K": 553, "500 K": 520, "700 K": 488}, "D3(BJ)_dispersion's_part_of_PBE0's_value_kJ_per_mol": 2.6}, "the_broken_bond_in_PBE0-D3(BJ)": {"ligand": "F", "distances_Å": {"Ta–F": 1.877}, "bond_order": 0.8, "relaxed_force_constant_N_per_m": 434, "ligand's_intrinsic_charge_e": -0.48, "ligand's_Bader_charge_e": -0.68, "electronic_energy_to_part_the_unrelaxed_fragments_kJ_per_mol": 665, "their_relaxation_afterwards_kJ_per_mol": {"the rest": -69, "the ligand": 0}}, "ceilings_on_the_rate": {"method": "A rough ceiling, as no path was searched: the equilibrium constant, times the rate at which the two products would rejoin if every collision of hard spheres 5 Å across did so, and at most kT/h. A barrier to rejoining, a change of spin or the need to line up makes the real rate lower, perhaps by powers of ten. It's the forward rate alone, in the high-pressure limit, so a small molecule at a reactor's pressure can be far slower, and a surface far faster. The rates aren't checked against measurements, and an error of 10 kJ/mol changes one 8-fold at 300 °C. The methods share their entropies, whose error can be tenfold too, and isn't in the spread.", "200 °C": {"log10_of_the_rate_per_s": {"ωB97M-V": -48.0, "PBE0-D3(BJ)": -46.6, "r²SCAN-D4": -49.0, "ωB97M(2)": -48.5, "CCSD(T)": -49.3}, "spread_across_methods_in_powers_of_ten": 2.7, "in_ωB97M-V": {"set_by": "the products' parting", "ΔH_kJ_per_mol": 601, "log10_of_the_prefactor_of_exp(−ΔH/RT)_per_s": 18.3}}, "300 °C": {"log10_of_the_rate_per_s": {"ωB97M-V": -36.4, "PBE0-D3(BJ)": -35.3, "r²SCAN-D4": -37.3, "ωB97M(2)": -36.9, "CCSD(T)": -37.6}, "spread_across_methods_in_powers_of_ten": 2.2, "in_ωB97M-V": {"set_by": "the products' parting", "ΔH_kJ_per_mol": 601, "log10_of_the_prefactor_of_exp(−ΔH/RT)_per_s": 18.3}}, "400 °C": {"log10_of_the_rate_per_s": {"ωB97M-V": -28.3, "PBE0-D3(BJ)": -27.4, "r²SCAN-D4": -29.1, "ωB97M(2)": -28.7, "CCSD(T)": -29.3}, "spread_across_methods_in_powers_of_ten": 1.9, "in_ωB97M-V": {"set_by": "the products' parting", "ΔH_kJ_per_mol": 601, "log10_of_the_prefactor_of_exp(−ΔH/RT)_per_s": 18.3}}}, "species": [{"species": "TaF4(NH2)", "name": "amidotetrafluorotantalum", "formula": "H2F4NTa", "spin": "singlet", "starts_relaxed": {"by the learned potential": 24, "by DFT, until clearly higher": 3}, "in_PBE0-D3(BJ)": {"bonds_to_the_centre": [{"ligand": "F", "count": 2, "distances_Å": {"Ta–F": 1.857}, "bond_order": 0.81, "relaxed_force_constant_N_per_m": 461, "ligand's_intrinsic_charge_e": -0.47}, {"ligand": "F", "count": 2, "distances_Å": {"Ta–F": 1.877}, "bond_order": 0.8, "relaxed_force_constant_N_per_m": 434, "ligand's_intrinsic_charge_e": -0.48}, {"ligand": "NH2", "count": 1, "distances_Å": {"Ta–N": 1.941}, "bond_order": 1.13, "relaxed_force_constant_N_per_m": 429, "ligand's_intrinsic_charge_e": -0.23}], "angles_degrees": {"F–Ta–F": [92, 122, 173], "F–Ta–N": [86, 119]}, "centre's_charge_e": {"intrinsic": 2.13, "Bader": 3.14}, "dipole_moment_D": 2.4, "highest_filled_level_eV": -8.99, "orbital_gap_eV": 6.77, "zero_point_energy_kJ_per_mol": 91.3, "entropy_at_298_K_J_per_mol_K": 368, "strongest_harmonic_infrared_bands_[cm⁻¹,km/mol]": [[473, 197], [636, 172], [691, 320], [702, 125], [3592, 80]], "atoms_Å": "Ta 0.000 0.000 0.000; F 1.666 -0.717 -0.400; F -0.876 -1.330 -0.994; F -0.937 -0.453 1.539; F 0.779 1.485 0.843; N -0.790 1.270 -1.237; H -1.391 1.004 -2.002; H -0.647 2.266 -1.178"}}, {"species": "TaF3(NH2)", "name": "amidotrifluorotantalum", "formula": "H2F3NTa", "spin": "doublet", "⟨S²⟩_in_ωB97M-V": 0.752, "starts_relaxed": {"by the learned potential": 24, "by DFT, until clearly higher": 6}, "in_PBE0-D3(BJ)": {"bonds_to_the_centre": [{"ligand": "F", "count": 3, "distances_Å": {"Ta–F": 1.874}, "bond_order": 0.81, "relaxed_force_constant_N_per_m": 434, "ligand's_intrinsic_charge_e": -0.5}, {"ligand": "NH2", "count": 1, "distances_Å": {"Ta–N": 1.946}, "bond_order": 1.14, "relaxed_force_constant_N_per_m": 402, "ligand's_intrinsic_charge_e": -0.28}], "angles_degrees": {"F–Ta–F": [99, 135], "F–Ta–N": [100, 129]}, "centre's_charge_e": {"intrinsic": 1.75, "Bader": 2.6}, "centre's_intrinsic_spin_population": 0.95, "dipole_moment_D": 2.84, "highest_filled_level_eV": -5.59, "orbital_gap_eV": 3.82, "zero_point_energy_kJ_per_mol": 81.0, "entropy_at_298_K_J_per_mol_K": 368, "strongest_harmonic_infrared_bands_[cm⁻¹,km/mol]": [[485, 156], [657, 296], [679, 116], [1552, 38], [3658, 66]], "atoms_Å": "Ta 0.000 0.000 0.000; F -0.473 -1.122 -1.425; F -0.263 1.650 -0.832; F -0.754 0.394 1.670; N 1.661 -0.844 0.563; H 2.602 -0.495 0.476; H 1.674 -1.755 1.013"}}, {"species": "F", "name": "fluorine atom", "formula": "F", "smiles": "[F]", "spin": "doublet", "⟨S²⟩_in_ωB97M-V": 0.752}], "run_times": ["search over shapes, conformers and spins, with the learned potential OrbMol-v2, 2 runs (7 to 8 atoms): 29 to 30 s each on 4 vCPUs (AMD EPYC).", "PBE0-D3(BJ) relaxations and vibrations, in our DFT code, 3 runs (1 to 8 atoms): 4 to 1,692 s each on 4 vCPUs (AMD EPYC).", "single points in four functionals, with PBE0's charges and bond orders, in our DFT code, 3 runs (1 to 8 atoms): 3 to 171 s each on 4 vCPUs (AMD EPYC).", "PBE0 single points without and with spin–orbit coupling, in our DFT code, 3 runs (2 to 8 atoms): 3 to 51 s each on 4 vCPUs (AMD EPYC).", "CCSD(T) in a triple-zeta basis, and MP2 in a quadruple-zeta one, in our DFT code, 2 runs (7 to 8 atoms): 39 to 222 s each on 16 vCPUs (AMD EPYC).", "CCSD(T) in a triple-zeta basis, and MP2 in a quadruple-zeta one, in our DFT code (1 atoms): 4 s on 4 vCPUs (AMD EPYC).", "PBE0-D3(BJ) single points of the two unrelaxed fragments, in our DFT code (7 atoms): 20 s on 4 vCPUs (AMD EPYC)."]}